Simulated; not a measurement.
{"formula": "CaPb2CdTe4", "space_group": "P2/m", "property": "band gap", "method": {"name": "HSE06, without phonons or spin–orbit coupling, but for the values that name the coupling", "program": "dft", "known_error": "In our tests on 27 semiconductors to which it gave under 1 eV, HSE06 missed the measured gap by 0.2 eV on average."}, "notes": ["The change that spin–orbit coupling makes to the gap is from HSE06 made self-consistent with it.", "In our tests on 16 gaps under 4 eV, HSE06 with the coupling was 0.2 eV narrower than measured on average, and it can be 1 eV narrower in an ionic crystal.", "Coordinates of k are in the reciprocal axes of the conventional cell."], "caution": "Some of these results are doubtful; see the notes after them.", "structure": {"cell": {"a": 7.799, "b": 4.483, "c": 7.802, "beta": 109.62}, "sites": [["Ca", "1a", 0, 0, 0], ["Pb", "1f", 0, 0.5, 0.5], ["Pb", "1g", 0.5, 0, 0.5], ["Cd", "1e", 0.5, 0.5, 0], ["Te", "2m", 0.263, 0, 0.7674], ["Te", "2n", 0.2512, 0.5, 0.2387]], "relaxed_in": "r²SCAN+rVV10", "starting_structure": "a calculated one from the Alexandria database"}, "values": {"band_gap_eV": 0.18, "gap_type": "indirect", "valence_top_at": "zone-boundary point k = (0, 0, 0.5)", "conduction_bottom_at": "zone-boundary point k = (0.5, 0.5, 0)", "least_direct_gap_eV": 0.8, "least_direct_gap_at": "zone-boundary point k = (0, 0, 0.5)", "band_gap_with_spin_orbit_eV": 0.0}, "ground_state": {"method": "r²SCAN+rVV10", "program": "dft", "energy_above_hull_meV_per_atom": 59, "band_gap_eV": 0.0, "band_gap_with_spin_orbit_eV": 0.0, "magnetic_order": "none"}, "notes_on_the_results": {"notes": ["With the coupling, any gap is under 0.05 eV.", "The remaining notes are on the crystal's structure and ground state.", "The ground state's bands, in r²SCAN+rVV10, touch or overlap only slightly, and that functional can close a real gap."]}, "run_times": {"this_property": ["HSE06 single point with band energies, 6 runs (8 atoms): from 26 s (16 k-points, bands at 5 k-points) to 40 s (16 k-points, bands at 2 k-points) on 16 vCPUs, summing to 3.2 min.", "HSE06+SOC single point with band energies (8 atoms, 45 k-points, bands at 2 k-points): 2.6 min on 32 vCPUs (Intel Xeon).", "Together these used 2.2 vCPU-hours."]}}